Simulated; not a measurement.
{"formula": "Ca3In2As4", "space_group": "C2/c", "property": "effective masses", "method": {"name": "r²SCAN+rVV10 without spin–orbit coupling or phonons, as the bare bands' conductivity masses, averaged over each edge's carriers at 300 K", "program": "The DFT code and BoltzTraP2 26.3.1", "known_error": "In our tests against HSE06 with spin–orbit coupling, r²SCAN's mean masses were 8% off for the electrons of 12 semiconductors and 13% off for the holes of nine, which were mostly too light."}, "notes": ["A carrier's mass is the harmonic mean over directions.", "The distance to the next band is the least at one k-point, among the states within 0.1 eV of the edge.", "Spin–orbit coupling on its heavy atoms can change the masses markedly.", "Coordinates of k are in the reciprocal axes of the conventional cell.", "The remaining notes are on the crystal's structure and ground state.", "The gap in r²SCAN+rVV10 is typically 20 to 30% too narrow, by our tests."], "caution": "Some of these results are doubtful; see the notes after them.", "structure": {"cell": {"a": 13.192, "b": 10.346, "c": 6.996, "beta": 91.88}, "sites": [["Ca", "4e", 0, 0.0971, 0.25], ["Ca", "8f", 0.1231, 0.3771, 0.0083], ["In", "8f", 0.1983, 0.1246, 0.5962], ["As", "8f", 0.1041, 0.3359, 0.4596], ["As", "8f", 0.1459, 0.0994, 0.9501]], "relaxed_in": "r²SCAN+rVV10", "starting_structure": "a guess, made by putting other elements into another crystal's structure, and relaxing or resizing it with learned potentials"}, "values": {"electron_mass_mₑ": 0.52, "electron_masses_by_direction_mₑ": {"along c": 0.38, "along b": 0.46, "along a": 1.1}, "electron_density_of_states_mass_mₑ": 0.9, "effective_density_of_conduction_states_at_300_K_per_cm3": 2.1e+19, "conduction_bottom_at": "Γ", "distance_to_the_next_conduction_band_eV": 0.04, "hole_mass_mₑ": 0.28, "hole_masses_by_direction_mₑ": {"at 22° from [101]": 0.15, "at 12° from [10−1]": 0.5, "along b": 0.51}, "hole_density_of_states_mass_mₑ": 0.3, "effective_density_of_valence_states_at_300_K_per_cm3": 4.2e+18, "valence_top_at": "Γ", "distance_to_the_next_valence_band_eV": 0.4}, "ground_state": {"method": "r²SCAN+rVV10", "program": "dft", "energy_above_hull_meV_per_atom": 55, "magnetic_order": "none"}, "notes_on_the_results": {"notes": ["With spin–orbit coupling the conduction bottom is at a point near k = (0.29, 0, 0), so the electrons' masses may differ from these.", "The remaining notes are on the crystal's structure and ground state.", "The crystal lies 55 meV per atom above another structure of this formula, one from the Materials Project in space group Pnnm."]}, "run_times": {"this_property": ["r²SCAN+rVV10 single point with band energies, 6 runs (18 atoms, 24 k-points): from 13 s (bands at 37 k-points) to 61 s (bands at 320 k-points) on 16 vCPUs, summing to 3.8 min.", "BoltzTraP2, band interpolation and Boltzmann transport (18 atoms, 6 bands, 784 irreducible k-points): 15 s on 4 vCPUs (AMD EPYC).", "Together these used 62 vCPU-minutes."]}}